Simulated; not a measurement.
{"film": "amorphous In–Zn oxide (In:Zn = 2:1)", "defect": "one Cl in place of an O", "series": "Cl atoms in place of O in amorphous In–Zn oxide (In:Zn = 2:1), from site to site", "method": "Plane-wave PAW DFT in our DFT code, at the one k-point (¼, ¼, ¼) and at the film's own fixed lattice. r²SCAN found the structures, with the middle of a smooth cutoff at 330 eV in the searches and then at 540 eV. HSE06, DD-PBE0 and HISS are single points at those structures, at 510 eV. DD-PBE0 has 1/ε∞ = 0.246 of exact exchange, by the film's calculated ε∞, and HISS is a double range-separated hybrid. An even number of electrons was relaxed without spin, and then tested for a lower magnetic state in r²SCAN, but not in the hybrids. \"HSE06, relaxed\" is no single point, but has each structure converged again in HSE06. At each charge DFT relaxed starting structures about the site. Where a first round of those gave a form of the wanted sort, with an even number of electrons, a learned potential proposed more. The lowest form of that sort was taken, which needn't be the lowest in the cell. Where hops were searched, it then settled, step by step, into any lower minimum that it reaches with its charge kept, either over less than 0.2 eV or, if that minimum is no hop away, by a way no higher than its lowest hop. The film wasn't annealed about it. At +1 it's the ion Cl⁻ at the chosen O's site, or within 2.5 Å of it. At −1, r²SCAN searched for a form that traps two further electrons on metals, of which one lies within 4.2 Å of that site or of the ion. Where there is none, or the level (+1/−1) lies over the conduction edge, it's a shallow donor as far as this search shows, and any such trap is at most metastable. Its starts had the ion at or beside its site, so that form and level are for an ion that has had no time to diffuse away. Parting into a neutral vacancy and a distant ion is often lower, and is estimated apart, where both were calculated. That adds the vacancy's formation energy to that of the added ion that is its cell's lowest in r²SCAN, with no interaction or barrier. Charge 0 wasn't searched, since all three traps of one electron that we tested gave it to the band in a larger cell. A formation energy has the Fermi level at the same method's conduction edge, counts Cl from ½Cl₂ and O from ½O₂ at rest, and has Kumagai and Oba's correction for a charge's images. A level (q/q′) is the Fermi level at which those charges' lowest forms tie. Unless they say otherwise, levels are counted from the same method's conduction edge in the perfect cell, with its atoms at rest, so a positive one is in the band. The valence edge is that cell's highest filled level, and a level under it means that the holes would rather be in the band. Two charges' forms may lie at different places, and what is calculated from both then includes the energy of that move. The edges are from a 2×2×2 mesh through Γ. Electrons that spread over more than a quarter of the atoms are the band's, and give no value. Atoms' charges and spins, lengths and harmonic wavenumbers are r²SCAN's, the last with all but the defect's own atoms held. A free energy adds the ideal gases, those atoms' modes and an O₂'s spin states, less the chosen O's three modes for each O of the film that those atoms include or replace, and no other change in the film's vibrations or edges. To see whether the glass itself had relaxed, each of r²SCAN's forms was undone and relaxed, which can miss a gain. A form one hop away wasn't, and may include one. It's the end of a hop that was recorded, and others may end lower. In, Ga and Zn count as bonded to O, F or N within 2.65, 2.35 and 2.5 Å, and to Cl within 0.35 more. Two anions are bonded within 2.1 Å, or 2.3 with Cl. A metal's count of O leaves out an added O₂. Its bond to O is broken or made if it passes that length by 0.15 Å on both sides. Coordinates are in Å from the middle of the defect's anions, or from the O that has most of a lone hole, as are a form's distances to the chosen site and to other forms. The film's change leaves out any atom that is added or taken out, with its bonds.", "film's_making": "The film is modelled by 8 cubic, periodic and stoichiometric cells of 168 atoms, with no surface and no hydrogen of their own. A learned potential cooled each from a melt, at 30 K/ps from 1,900 to 700 K, at no pressure. Most compositions were cooled more slowly, but those like this one then tend to crystallise. r²SCAN relaxed the cells to zero pressure, though a cube keeps a shear stress of about 1 GPa, and aged them: it put a vacancy (neutral, and +2) or a proton at each O, or a hydride beside each metal atom, relaxed, undid that and relaxed again, and kept any form that was over 0.04 eV lower with no O–O or metal–metal bond. A wider search can still find lower ones. A sputtered or ALD film isn't made so, and its structure may differ.", "known_errors": "At 30 sites of ten such defects in three compositions, r²SCAN's search was repeated with up to twice the starts and other random shakes. Of their 55 forms, 51 kept their energy within 0.05 eV. The other four differed by 0.3 to 0.5 eV (20 to 35% of r²SCAN's mean gap), two each way, so a search can miss a lower form. The two that fell were among the five traps beside F or Cl, so the level (+1/−1) may well be too high, there by 0.15 eV. In cells four times as large, relaxed again in r²SCAN at the lower cutoff and with no new search, 55 formation energies moved by 0.13 eV, and 39 levels by 0.12 (root mean squares; both about 9% of that gap). Those of charged added O, of two holes and of two trapped electrons moved by up to 0.5. At the same structures, 16 r²SCAN levels differed in VASP by 0.04 eV, and 47 formation energies by 0.08 (root mean squares; 3 and 6% of that gap). At 15 sites this defect's formation energy at +1 was higher there, by 0.13 eV (9%) on average, for a reason that we haven't traced. From each method's conduction edge, 27 two-electron levels of added O, and of N, F or Cl in an O's place, lay on average 0.60 eV higher in r²SCAN than in the RPA with G₀W₀'s edge, and 0.42 higher in HSE06 (20 and 14% of G₀W₀'s gap). DD-PBE0's and HISS's differed from the RPA's by 2 and 4% of it (root mean squares).", "lab_check": "No energy or level of this defect in an amorphous film was compared with a measurement, so those and their trends with composition are unchecked. In crystals, the enthalpies of making ZnCl₂, GaCl₃ and InCl₃ from their metals' oxides and Cl₂, with O₂ given off, were compared with measured ones, at 298 K and with r²SCAN's harmonic modes. HSE06's were 0.06 eV off for each Cl (a root mean square; 25% of these small enthalpies), within our bar of 0.2 eV, r²SCAN's 28%, DD-PBE0's 24% and HISS's 9%. HSE06's changes between metals were off by 12% of the measured changes, within our bar of 50%. None has dispersion, which would lower these open crystals, so errors may cancel there. HSE06's gap of amorphous InGaZnO₄ is 21% under measured ones, and DD-PBE0's and HISS's are 8 to 9% over.", "cell": {"atoms": "In48 Zn24 O96", "side_Å": 13.01, "film's_density_g/cm³": 6.48}, "site": "cell 6, site 77 (InZn2), an O that was chosen at random, apart from its cell's others", "that_O_in_the_perfect_film": {"its_metals_(and_how_many_O_each_has)": "Zn at 1.87 Å (4 O), In at 2.04 Å (5 O), Zn at 2.05 Å (5 O)", "Bader_charge_e": -1.27, "electron's_potential_energy_over_the_mean_at_O_eV": 0.33, "atoms_within_3.5_Å_of_it_xyz": "O 0.00 0.00 0.00; Zn 0.28 -1.59 0.94; In -1.08 1.70 0.27; Zn 1.67 0.46 -1.10; O 0.55 0.55 -2.77; O 2.11 -1.56 -1.35; O -2.90 0.53 0.43; O 2.52 1.75 0.05; O -1.94 1.75 -1.70; In -2.75 -0.29 -1.65; O -1.22 -1.97 2.38; O 2.05 -2.41 1.35"}, "cell's_gap_eV": {"r²SCAN": 0.78, "HSE06": 1.84, "DD-PBE0": 2.48, "HISS": 2.74, "HSE06, relaxed": 1.9}, "calculated_static_permittivity_in_the_correction": 14.2, "charges": [{"charge": "+1", "starting_structures": "25", "it_is": "a chloride ion", "its_anions": [{"atom": "Cl", "its_metals_(and_how_many_O_each_has)": "Zn at 2.40 Å (4 O), In at 2.61 Å (4 O)", "Bader_charge_e": -0.69}], "from_the_chosen_site_Å": 0.69, "film's_change": {"furthest_move": "Zn by 1.79 Å", "move_over_0.5_Å": "9 Zn, 11 O and 9 In", "bonds_broken": "7 In–O and 7 Zn–O", "bonds_made": "7 In–O and 8 Zn–O"}, "atoms_within_3.5_Å_xyz": "Cl 0.00 0.00 0.00; Zn 2.33 -0.46 0.34; In -1.23 2.31 -0.05; O -2.86 1.00 0.14; O 2.66 1.52 0.05; In -2.73 -0.79 1.23; O -1.23 -1.49 2.46; O -2.62 -1.71 -0.77; O 2.73 -0.81 -1.66; Zn 2.46 1.24 -1.81; In -2.69 0.08 -1.93; O -1.62 2.00 -2.10; In -1.05 -2.73 -1.74; O 1.04 1.02 -3.08; O 2.27 -2.40 0.85", "its_own_atoms'_wavenumbers_cm⁻¹": [252, 168, 101], "formation_energy_eV": {"r²SCAN": -0.17, "HSE06": 0.11, "DD-PBE0": 0.39, "HISS": 0.55, "HSE06, relaxed": 0.12}, "of_which_the_images'_correction_in_r²SCAN_eV": 0.06, "to_add_for_a_free_energy_eV": {"against": "1 bar of Cl₂ and 0.2 bar of O₂"}}, {"charge": "−1", "starting_structures": "39, of which 28 shared their charge with a band, or had no bond to hold it", "it_is": "a chloride ion, with two electrons trapped near it", "its_anions": [{"atom": "Cl", "its_metals_(and_how_many_O_each_has)": "Zn at 2.29 Å (3 O), In at 2.50 Å (4 O), Zn at 2.64 Å (4 O)", "Bader_charge_e": -0.67}], "trapped_electrons": {"of_the_highest_filled_level": "In with 4 O has 24% (and gains 0.77 e), Zn with 3 O has 14% (and gains 0.26 e)", "closest_of_those_metals": "In–Zn at 2.60 Å, against 3.42 in the perfect film"}, "from_the_chosen_site_Å": 0.23, "film's_change": {"furthest_move": "O by 1.51 Å", "move_over_0.5_Å": "6 O and 4 Zn", "bonds_broken": "3 In–O and 4 Zn–O", "bonds_made": "2 In–O and 4 Zn–O"}, "atoms_within_3.5_Å_xyz": "Cl 0.00 0.00 0.00; Zn 0.82 -1.85 1.08; In -1.47 2.02 0.06; Zn 1.85 0.95 -1.64; O -3.08 0.69 0.36; O 2.50 1.98 -0.20; O 0.46 0.88 -3.04; O 2.34 -0.89 -2.00; O -1.54 -1.35 -2.71; O 2.47 -2.31 0.34; O -2.13 1.86 -1.90; O -0.42 0.68 3.33; In 0.60 -1.29 -3.13; O -0.19 -3.48 0.26", "its_own_atoms'_wavenumbers_cm⁻¹": [291, 178, 98], "trapped_electrons'_Kohn–Sham_level_from_the_conduction_edge_eV": {"r²SCAN": 0.05, "HSE06": -0.47, "DD-PBE0": -1.08, "HISS": -0.92, "HSE06, relaxed": -0.64}, "formation_energy_eV": {"r²SCAN": 2.36, "HSE06": 2.05, "DD-PBE0": 1.77, "HISS": 1.54, "HSE06, relaxed": 2.0}, "of_which_the_images'_correction_in_r²SCAN_eV": 0.08, "to_add_for_a_free_energy_eV": {"against": "1 bar of Cl₂ and 0.2 bar of O₂"}}], "between_the_charges'_forms_in_r²SCAN_Å": {"+1 and −1": 0.6}, "levels_from_the_conduction_edge_eV": {"(+1/−1)": {"r²SCAN": 1.26, "HSE06": 0.97, "DD-PBE0": 0.69, "HISS": 0.49, "HSE06, relaxed": 0.94}}, "stablest_of_these_charges_at_the_conduction_edge,_before_any_hop": {"r²SCAN": "+1", "HSE06": "+1", "DD-PBE0": "+1", "HISS": "+1", "HSE06, relaxed": "+1"}, "those_methods_agree_on_it": true, "formation_energy_of_this_site's_bare_vacancy,_before_any_settling_elsewhere,_by_charge_eV": {"+2": {"r²SCAN": 3.24, "HSE06": 3.37, "DD-PBE0": 3.96, "HISS": 4.45, "HSE06, relaxed": 3.39}, "0": {"r²SCAN": 2.87, "HSE06": 2.51, "DD-PBE0": 2.52, "HISS": 2.78, "HSE06, relaxed": 2.49}}, "energy_of_filling_it_from_½Cl₂,_with_electrons_at_the_conduction_edge_eV": {"from charge 0 to +1": {"r²SCAN": -3.04, "HSE06": -2.4, "DD-PBE0": -2.13, "HISS": -2.23, "HSE06, relaxed": -2.37}, "from charge +2 to +1": {"r²SCAN": -3.41, "HSE06": -3.26, "DD-PBE0": -3.57, "HISS": -3.89, "HSE06, relaxed": -3.27}}, "if_it_parts_into_that_vacancy_and_a_distant_ion": {"added_ions_compared_in_this_cell": 1, "formation_energy_of_the_lowest_at_−1_eV": {"r²SCAN": -0.37, "HSE06": -0.2, "DD-PBE0": -0.5, "HISS": -0.76, "HSE06, relaxed": -0.23}, "its_sum_with_the_neutral_vacancy's_eV": {"r²SCAN": 2.5, "HSE06": 2.31, "DD-PBE0": 2.02, "HISS": 2.02, "HSE06, relaxed": 2.26}, "that_sum_over_the_searched_form_at_−1_eV": {"r²SCAN": 0.15, "HSE06": 0.26, "DD-PBE0": 0.25, "HISS": 0.48, "HSE06, relaxed": 0.26}, "level_(+1/−1)_with_that_sum,_from_the_conduction_edge_eV": {"r²SCAN": 1.34, "HSE06": 1.1, "DD-PBE0": 0.82, "HISS": 0.73, "HSE06, relaxed": 1.07}}, "notes": ["At charge +1, this is the form into which it settled while its hops were searched, 0.70 eV under the first search's lowest in r²SCAN. ", "At charge +1, the film doesn't go back once the defect is undone, but in r²SCAN stays 0.39 eV over where it began.", "At charge −1, in r²SCAN, the highest filled level lies over the conduction edge or within 0.3 eV of it, so in a larger cell the band may take its electrons.", "In r²SCAN, HSE06, DD-PBE0, HISS and relaxed HSE06 it's a shallow donor here, unless the ion can leave its site behind, and this form at −1 is at most metastable."], "note_on_the_runs": "A run of rough relaxations has up to four, with the time of all and the steps of the longest.", "run_times": ["rough r²SCAN relaxations of a search, in our DFT code, 36 runs (168 atoms): 49 to 1,921 s each on 4 vCPUs (AMD EPYC, AMD EPYC 9755, Intel Xeon).", "relaxations with a learned potential, and not DFT (168 atoms): 6 s on one shared H100.", "r²SCAN relaxation and single point, in our DFT code, 5 runs (168 atoms): 157 to 278 s each on 8 vCPUs (AMD EPYC, AMD EPYC 9755).", "single points in HSE06, DD-PBE0, HISS, with the search for lower states, in our DFT code, 3 runs (168 atoms): 39 to 61 s each on one H100.", "HSE06 relaxation and single point, in our DFT code, 3 runs (168 atoms): 21 to 26 s each on one H100.", "r²SCAN force constants by finite differences, in our DFT code, 4 runs (168 atoms): 188 to 710 s each on 8 vCPUs (AMD EPYC, AMD EPYC 9755, Intel Xeon).", "the molecule Cl₂ in each method, with its modes, in our DFT code (2 atoms): 154 s on 8 vCPUs (AMD EPYC 9755).", "the molecule O₂ in each method, in our DFT code (2 atoms): 246 s on 8 vCPUs (AMD EPYC).", "single points in HSE06, DD-PBE0, HISS, with the search for lower states, in our DFT code (168 atoms): 42 s on one H200.", "HSE06 relaxation and single point, in our DFT code (168 atoms): 20 s on one H200.", "single points in r²SCAN, HSE06, DD-PBE0, HISS, with the search for lower states, in our DFT code (168 atoms): 130 s on one H200.", "single points in HSE06, with the search for lower states, in our DFT code (168 atoms): 42 s on one H100."]}